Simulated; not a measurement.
{"title": "Dissociative adsorption, on bare Cu(100): MoCl₅ dissociates at its bond to Cl", "sort": "dissociative adsorption", "process": "Steps of this sort occur in chemical vapour and atomic layer deposition. These molecules and this surface are one of many combinations that were calculated for comparison, and need not be a working process.", "equation": "MoCl₅ → MoCl₄* + Cl*", "notation": "A star marks what is bound to the surface.", "surface": "bare Cu(100)", "molecules": ["MoCl₅, molybdenum pentachloride"], "series": [{"series": "on several surfaces: MoCl₅ dissociates at its bond to Cl", "what_changes": "the surface", "here": "bare Cu(100)"}, {"series": "on bare Cu(100): MCl₅ dissociates at its bond to Cl", "what_changes": "the central atom M", "here": "Mo"}, {"series": "on bare Cu(100): a precursor of Mo dissociates at its bond to Cl", "what_changes": "the rest of the precursor", "here": "MoCl₅"}], "method": {"slab": "The slab was cut from the bulk crystal, with 4 atomic layers. The lowest 2 are held at the bulk's places. The cell has r²SCAN+rVV10's own lattice constants. For this record DFT relaxed all but the 32 held atoms of the slab's 64 (Cu₆₄), in a periodic cell of 10.07 by 10.07 Å at 90° (1.01 nm²) that is 22.5 Å high.", "dft": "Plane-wave PAW DFT in our DFT code, with a cutoff of 510 eV (around which the plane waves fade out), a 4×4 mesh of k-points shifted from Γ by 0.5 and 0.5 of a step, Gaussian smearing of 0.2 eV and a dipole correction. Each gas is one molecule in a box, at the same cutoff. Structures were converged on r²SCAN+rVV10's own forces, to 0.03 eV/Å unless a doubt says otherwise, by our optimiser, in which a learned potential only chooses the next point. Each energy is then a single point with a search for lower electronic states, magnetic ones included. The values in rev-vdW-DF2 and RPBE are such single points on r²SCAN+rVV10's structures, and not those methods' own minima or saddles. RPBE has no dispersion term, so can put a state that dispersion binds, as it does a large adsorbed molecule, far too high.", "search": "Paths were searched with the potential PET-MAD (PET-MAD-S 1.6, learned from r²SCAN without spin), with D3(BJ) added. From 8 choices of reacting atoms it relaxed 224 poses with the bonds half made, tried to climb from 32 of them to saddles, and drove the bonds from 20 other starts, and found 41 paths, repeats included. The choices were of these sorts: over one Cu atom; with the molecule's Mo brought to a Cu atom bonded to eight Cu, and its Cl to a Cu atom bonded to eight Cu; with only the ligand brought to a Cu atom bonded to eight Cu. A second learned potential made 182 further searches for saddles and relaxed 200 poses of the adsorbed gas. The path that is given began as the second potential's proposal. 10 of the lowest paths were then tried in DFT. The record gives one that runs downhill from the gas if there is one, and otherwise the lowest, preferring those without side reactions. Each saddle has a negative curvature in DFT, and was followed down on both sides. A lower path, or another reaction altogether, may exist. Any barrier between the gas and the path's start wasn't searched for in DFT.", "zero_point_terms": "They are harmonic, from the vibrations of 7 atoms at and around the reacting bonds, with all the others held. Each is for r²SCAN+rVV10's own states, and needn't suit a method whose value is between others.", "warnings": "The optimiser's points go through the program's interface for dynamics, which can warn of a trajectory's energy whenever the search jumps to an unrelated structure. A real change of electronic state at a given structure shows against its single point, and is then listed as a doubt."}, "known_errors": ["This sort of step missed our check against measurements. Against 10 barriers from the gas to the dissociation of H₂, CH₄ and NH₃ on elemental metals, derived from experiments, r²SCAN+rVV10 was off by 0.34 eV on average (55% of their mean size), and too low in 9. Of 24 differences over 0.3 eV between those cases, r²SCAN+rVV10 had the right sign in 24, and was off by 0.26 eV (35%) on average. Most of the references are for a rigid face, where ours relaxes. That of H₂ on Ru is on the way in from the gas, where ours is a later saddle. No precursor was checked.", "In 97 random steps of this kind, searched with one potential, a second search with twice the tries found a path more than 0.1 eV lower, or one with no barrier, in 16, where barriers averaged 0.9 eV. Three slower ones hadn't ended, and neither search can find a mechanism that wasn't among its routes.", "On our structures, mostly of non-metals, VASP's single points repeated 133 of r²SCAN+rVV10's barriers to 0.008 eV on average (1% of their mean size), and 159 reaction energies to 0.012 eV (1%). A finer k-mesh moved such values by under 0.01 eV on average (under 1%), and by 0.17 eV at most.", "Energies are electronic ones, extrapolated to no smearing, with no zero-point, thermal or entropy terms and no spin–orbit coupling. They hold for this slab and coverage, and the slab's size wasn't varied for this case."], "doubts": ["Some of these results are doubtful; see the notes after them."], "reacting_bonds": {"site_and_mechanism": "over one Cu atom", "bonds_to_break": ["Mo65–Cl66"], "pairs_that_the_search_drew_together": ["Mo65–Cu64", "Cl66–Cu64"]}, "outcome": "One saddle was found on the path.", "values": [{"quantity": "barrier", "definition": "The energy of the saddle less that of the path's start.", "eV": {"r²SCAN+rVV10": 0.25, "rev-vdW-DF2": 0.22, "RPBE": 0.2}, "agreement": "The slab's 2 methods with dispersion span 0.03 eV, or 12% of r²SCAN+rVV10's value.", "zero_point_term_to_add_eV": {"r²SCAN+rVV10": -0.02}}, {"quantity": "saddle's energy from the gas", "definition": "The energy of the saddle less that of the reactants apart. It's negative where the saddle lies below the gas's level.", "eV": {"r²SCAN+rVV10": -4.2, "rev-vdW-DF2": -2.96, "RPBE": -1.3}, "agreement": "The slab's 2 methods with dispersion agree on the sign, and span 1.24 eV, or 30% of r²SCAN+rVV10's value. RPBE, without dispersion, has the same sign as r²SCAN+rVV10.", "zero_point_term_to_add_eV": {"r²SCAN+rVV10": -0.01}}, {"quantity": "reverse barrier", "definition": "The energy of the saddle less that of the path's end.", "eV": {"r²SCAN+rVV10": 0.71, "rev-vdW-DF2": 0.49, "RPBE": 0.31}, "agreement": "The slab's 2 methods with dispersion span 0.22 eV, or 31% of r²SCAN+rVV10's value.", "zero_point_term_to_add_eV": {"r²SCAN+rVV10": 0.0}}, {"quantity": "adsorption energy", "definition": "The energy of the path's start less that of the reactants apart. It's negative where the gas binds, before it reacts. Only places near the reacting sites were searched.", "eV": {"r²SCAN+rVV10": -4.45, "rev-vdW-DF2": -3.17, "RPBE": -1.5}, "agreement": "The slab's 2 methods with dispersion agree on the sign, and span 1.28 eV, or 29% of r²SCAN+rVV10's value. RPBE, without dispersion, has the same sign as r²SCAN+rVV10.", "zero_point_term_to_add_eV": {"r²SCAN+rVV10": 0.0}}, {"quantity": "reaction energy", "definition": "The energy of the path's end less that of the reactants apart. It's negative where the step releases energy. The product is the minimum in which this path ends, and may not be the lowest.", "eV": {"r²SCAN+rVV10": -4.91, "rev-vdW-DF2": -3.44, "RPBE": -1.61}, "agreement": "The slab's 2 methods with dispersion agree on the sign, and span 1.47 eV, or 30% of r²SCAN+rVV10's value. RPBE, without dispersion, has the same sign as r²SCAN+rVV10.", "zero_point_term_to_add_eV": {"r²SCAN+rVV10": -0.01}}], "rate_constants": {"about": "log₁₀ of rates in s⁻¹ over one saddle at one site, by harmonic transition-state theory. Each takes its method's energies, and r²SCAN+rVV10's quantum vibrations of the atoms that the zero-point terms cover, with those under 50 cm⁻¹ raised to that. The spread is that of the methods with dispersion. It isn't the whole error, since tunnelling, other paths, anharmonic motion and the other atoms' entropy are left out. None is given where a barrier is too low for the theory, or from a molecule that the method binds by under 3kT. They haven't been checked against measurements, and aren't rates of growth or etching.", "tables": [{"of": "From the path's start over the saddle. The molecule can desorb instead, so this doesn't rank gases by how readily they react.", "rates": [{"celsius": 100, "log10_per_second": {"r²SCAN+rVV10": 9.6, "rev-vdW-DF2": 10.0, "RPBE": 10.3}, "spread_in_decades": 0.4}, {"celsius": 200, "log10_per_second": {"r²SCAN+rVV10": 10.3, "rev-vdW-DF2": 10.6, "RPBE": 10.9}, "spread_in_decades": 0.3}, {"celsius": 300, "log10_per_second": {"r²SCAN+rVV10": 10.8, "rev-vdW-DF2": 11.0, "RPBE": 11.2}, "spread_in_decades": 0.2}, {"celsius": 400, "log10_per_second": {"r²SCAN+rVV10": 11.1, "rev-vdW-DF2": 11.3, "RPBE": 11.5}, "spread_in_decades": 0.2}]}, {"of": "Backwards from the path's end over the saddle.", "rates": [{"celsius": 100, "log10_per_second": {"r²SCAN+rVV10": 3.0, "rev-vdW-DF2": 6.1, "RPBE": 8.4}, "spread_in_decades": 3.1}, {"celsius": 200, "log10_per_second": {"r²SCAN+rVV10": 5.0, "rev-vdW-DF2": 7.5, "RPBE": 9.3}, "spread_in_decades": 2.5}, {"celsius": 300, "log10_per_second": {"r²SCAN+rVV10": 6.4, "rev-vdW-DF2": 8.4, "RPBE": 9.9}, "spread_in_decades": 2.0}, {"celsius": 400, "log10_per_second": {"r²SCAN+rVV10": 7.3, "rev-vdW-DF2": 9.0, "RPBE": 10.3}, "spread_in_decades": 1.7}]}]}, "notes": ["A separate search over sites and conformers found no product of this equation alone that lies more than 0.05 eV below this path's.", "The first search's path had its top at -4.20 eV from the reactants apart in r²SCAN+rVV10, and a saddle at which none of the step's bonds was clearly changing. So the search was repeated from another seed. That gave a path whose saddles and end reach -4.20 eV, and whose last energy, with any further reactions, is -4.91 eV. It was less sound or not clearly better, so this record gives the first. The first's last energy is -4.91 eV."], "states": {"about": "All of these are r²SCAN+rVV10's, unless a key names another method. An atom's number is its place in the cell, and a bonded neighbour is any atom within about 1.3 times the sum of the covalent radii, which at a saddle can be a mere contact. Energies count from the surface before the step, with any arriving gas far away. An imaginary wavenumber is from DFT's curvature along a direction that the optimiser's model gave, so its size is a lower limit. Atoms' moments are Hirshfeld's. Where a molecule has no bound empty level, its LUMO is a state of its box. A d band's centre is taken from 10 eV below the Fermi level to 5 eV above. The dipole is the whole cell's, and is positive where its positive end is on top.", "in_order": [{"state": "the surface before the step", "is": "a minimum", "bonded_neighbours_Å": {"Cu64": "8 Cu at 2.49 to 2.52"}, "bader_charges_e": {"Cu64": -0.02}, "work_function_eV": 4.66, "d_band_centres_from_the_fermi_level_eV": {"Cu64": -2.52}, "dipole_e_Å": 0.01}, {"state": "the arriving gas", "is": "a molecule of MoCl₅", "lengths_Å": {"Mo65–Cl66": 2.24}, "bonded_neighbours_Å": {"Mo65": "Cl70 2.22, Cl69 2.23, Cl66 2.24, Cl68 2.31, Cl67 2.31", "Cl66": "Mo65 2.24"}, "bader_charges_e": {"Mo65": 2.08, "Cl66": -0.39}, "moments_muB": {"molecule": 1.0, "Mo65": 0.79}, "homo_lumo_gap_eV": {"r²SCAN+rVV10": 0.49}}, {"state": "the path's start", "is": "a minimum", "energy_eV": -4.45, "lengths_Å": {"Mo65–Cl66": 2.55, "Mo65–Cu64": 2.73, "Cl66–Cu64": 2.33}, "bonded_neighbours_Å": {"Cu64": "Cl66 2.33, 8 Cu at 2.44 to 2.55, Mo65 2.73", "Mo65": "Cl70 2.31, Cl69 2.43, Cl68 2.45, Cl67 2.53, Cl66 2.55, Cu64 2.73, Cu61 2.78, Cu52 3.00, Cu49 3.05", "Cl66": "Cu64 2.33, Cu60 2.50, Mo65 2.55"}, "bader_charges_e": {"Cu64": 0.07, "Mo65": 1.5, "Cl66": -0.56, "sum over the atoms from the gas": -1.26}, "moments_muB": {"cell": 2.88, "Cu64": 0.06, "Mo65": 2.23, "Cl66": 0.06}, "work_function_eV": 5.8, "dipole_e_Å": -0.67, "other_bonds_since_the_reactants": "Cu49–Mo65, Cu49–Cl69, Cu52–Mo65, Cu52–Cl68, Cu57–Cl67, Cu60–Cl66, Cu61–Mo65 and Cu61–Cl67 formed"}, {"state": "the saddle", "is": "a saddle", "energy_eV": -4.2, "lengths_Å": {"Mo65–Cl66": 3.57, "Mo65–Cu64": 2.74, "Cl66–Cu64": 2.54}, "imaginary_wavenumber_per_cm": 30, "bonded_neighbours_Å": {"Cu64": "8 Cu at 2.47 to 2.58, Cl66 2.54, Mo65 2.74", "Mo65": "Cl70 2.29, Cl69 2.37, Cl68 2.45, Cl67 2.49, Cu64 2.74, Cu52 2.84, Cu61 2.85, Cu49 2.96", "Cl66": "Cu59 2.38, Cu60 2.42, Cu63 2.49, Cu64 2.54"}, "bader_charges_e": {"Cu64": 0.05, "Mo65": 1.42, "Cl66": -0.55, "sum over the atoms from the gas": -1.32}, "moments_muB": {"cell": 2.75, "Cu64": 0.07, "Mo65": 2.16, "Cl66": 0.01}, "work_function_eV": 5.43, "dipole_e_Å": -0.46, "other_bonds_since_the_reactants": "Cu49–Mo65, Cu49–Cl69, Cu52–Mo65, Cu52–Cl68, Cu57–Cl67, Cu59–Cl66, Cu60–Cl66, Cu61–Mo65 and 2 more formed"}, {"state": "the path's end", "is": "a minimum", "energy_eV": -4.91, "lengths_Å": {"Mo65–Cl66": 5.48, "Mo65–Cu64": 4.19, "Cl66–Cu64": 2.46}, "bonded_neighbours_Å": {"Cu64": "Cl66 2.46, 8 Cu at 2.50 to 2.55", "Mo65": "Cu49 2.43, Cu53 3.11, Cu52 3.12, Cl70 2.43, Cl67 2.45, Cl68 2.47, Cl69 2.49", "Cl66": "Cu59 2.42, Cu60 2.43, Cu63 2.46, Cu64 2.46"}, "bader_charges_e": {"Cu64": 0.18, "Mo65": 1.29, "Cl66": -0.56, "sum over the atoms from the gas": -1.66}, "moments_muB": {"cell": 3.11, "Cu64": 0.0, "Mo65": 2.62, "Cl66": 0.0}, "work_function_eV": 4.95, "dipole_e_Å": -0.2, "other_bonds_since_the_reactants": "Cu49–Mo65, Cu50–Cl69, Cu52–Mo65, Cu52–Cl70, Cu53–Mo65, Cu53–Cl68, Cu54–Cl69, Cu56–Cl68 and 4 more formed"}]}, "structures": {"about": "Positions in Å of the reacting groups and the atoms that hold them, with the vacuum along +z. The slab is periodic in its plane, so two bonded atoms may be printed a cell apart. The minima and saddles are r²SCAN+rVV10's.", "the path's start": "Cu49 5.05 5.05 11.43; Cu50 5.03 7.57 11.32; Cu52 5.05 2.51 11.40; Cu53 7.57 5.03 11.31; Cu54 7.55 7.55 11.29; Cu56 7.57 2.52 11.30; Cu57 -0.01 5.05 11.40; Cu59 -0.03 -0.04 11.28; Cu60 -0.01 2.49 11.39; Cu61 2.53 5.06 11.31; Cu63 2.50 -0.03 11.29; Cu64 2.53 2.51 11.28; Mo65 3.37 3.70 13.58; Cl66 1.51 1.98 13.31; Cl67 1.52 5.42 13.37; Cl68 5.06 1.93 13.61; Cl69 5.08 5.43 13.67; Cl70 3.07 3.65 15.87", "the saddle": "Cu49 5.07 5.06 11.39; Cu50 5.03 7.59 11.31; Cu52 5.02 2.50 11.39; Cu53 7.59 5.04 11.30; Cu54 7.56 7.56 11.29; Cu56 7.54 2.52 11.31; Cu57 0.00 5.04 11.37; Cu59 -0.05 -0.05 11.36; Cu60 -0.04 2.52 11.36; Cu61 2.53 5.04 11.36; Cu63 2.54 -0.02 11.35; Cu64 2.54 2.53 11.36; Mo65 3.65 3.67 13.59; Cl66 1.14 1.20 13.01; Cl67 1.61 5.09 13.49; Cl68 5.59 2.16 13.59; Cl69 5.08 5.56 13.65; Cl70 2.98 2.83 15.60", "the path's end": "Cu49 5.04 5.02 11.07; Cu50 5.01 7.55 11.39; Cu52 5.03 2.53 11.41; Cu53 7.56 5.05 11.37; Cu54 7.57 7.59 11.39; Cu56 7.57 2.50 11.38; Cu57 0.02 5.06 11.29; Cu59 -0.05 -0.04 11.36; Cu60 0.00 2.53 11.34; Cu61 2.54 5.05 11.42; Cu63 2.53 -0.03 11.35; Cu64 2.52 2.52 11.37; Mo65 5.29 4.84 13.48; Cl66 1.20 1.22 13.00; Cl67 2.94 5.47 13.68; Cl68 7.65 4.09 13.50; Cl69 6.00 7.22 13.51; Cl70 4.66 2.50 13.69"}, "notes_on_the_results": {"doubts": ["At the saddle none of the step's own bonds is clearly forming or breaking: each is either well beyond a bond's length or little changed by the unstable mode, in which Cl68 moves most. So it's either a very loose saddle or that of another motion on the way, such as a group's turning. Values that rest on it are this path's, and a better path may lie lower."]}, "run_times": ["search for the step's paths with the learned potential PET-MAD and D3(BJ), 2 runs (70 atoms): 2,406 to 3,138 s each on 16 vCPUs (AMD EPYC, Intel Xeon).", "first guesses at the step's saddles with the learned potential PET-MAD and D3(BJ), 2 runs (70 atoms): 214 to 409 s each on 16 vCPUs (AMD EPYC).", "searches for saddles and their ends with a learned potential, and not DFT, 6 runs (70 atoms): 24 to 365 s each on one shared H100.", "turning groups about their bonds, with no energies, 2 runs: 1 to 3 s each on 4 vCPUs (AMD EPYC).", "relaxations with a learned potential, and not DFT, 3 runs (70 atoms): 32 to 51 s each on one shared H100.", "checks of the proposed structures with the learned potential PET-MAD and D3(BJ), 3 runs (70 atoms): 17 to 165 s each on 8 vCPUs (AMD EPYC, Intel Xeon).", "r²SCAN+rVV10 relaxation in our DFT code, with the learned potential PET-MAD choosing the steps, 2 runs (64 atoms): 81 to 91 s each on 16 vCPUs (AMD EPYC).", "r²SCAN+rVV10 single point in our DFT code, with a search for lower electronic states, 2 runs (64 atoms): 419 to 460 s each on 16 vCPUs (AMD EPYC).", "r²SCAN+rVV10 relaxation of a molecule in our DFT code, with the learned potential PET-MAD choosing the steps (6 atoms): 71 s on 8 vCPUs (AMD EPYC).", "r²SCAN+rVV10 single point of a molecule in our DFT code, with a search for lower electronic states (6 atoms): 48 s on 8 vCPUs (AMD EPYC).", "r²SCAN+rVV10 search for saddles and their ends in our DFT code, with the learned potential PET-MAD choosing the steps, 2 runs (70 atoms): 42,912 to 55,186 s each on 32 vCPUs (AMD EPYC, Intel Xeon).", "r²SCAN+rVV10 single point in our DFT code, with a search for lower electronic states, 27 runs (70 atoms): 262 to 1,713 s each on 32 vCPUs (AMD EPYC, AMD EPYC 9755, Intel Xeon).", "r²SCAN+rVV10 relaxation in our DFT code, with the learned potential PET-MAD choosing the steps, 20 runs (70 atoms): 394 to 2,159 s each on 32 vCPUs (AMD EPYC, Intel Xeon).", "search for the lowest product with the learned potential PET-MAD and D3(BJ) (70 atoms): 380 s on 16 vCPUs (AMD EPYC).", "rev-vdW-DF2 single point of a molecule in our DFT code, with a search for lower electronic states (6 atoms): 30 s on 8 vCPUs (AMD EPYC).", "RPBE single point of a molecule in our DFT code, with a search for lower electronic states (6 atoms): 20 s on 8 vCPUs (AMD EPYC).", "rev-vdW-DF2 single point in our DFT code, with a search for lower electronic states, 2 runs (64 atoms): 238 to 523 s each on 16 vCPUs (AMD EPYC).", "RPBE single point in our DFT code, with a search for lower electronic states, 2 runs (64 atoms): 274 to 462 s each on 16 vCPUs (AMD EPYC, Intel Xeon 6975P-C).", "rev-vdW-DF2 single points on 3 structures in our DFT code, with a search for lower electronic states, 2 runs (70 atoms): 528 to 681 s each on 32 vCPUs (AMD EPYC).", "RPBE single points on 3 structures in our DFT code, with a search for lower electronic states, 2 runs (70 atoms): 561 to 691 s each on 32 vCPUs (AMD EPYC).", "r²SCAN+rVV10 force constants by finite differences in our DFT code, 6 runs (70 atoms): 2,707 to 7,355 s each on 32 vCPUs (Intel Xeon, Intel Xeon 6975P-C).", "r²SCAN+rVV10 force constants by finite differences in our DFT code (6 atoms): 450 s on 8 vCPUs (Intel Xeon).", "r²SCAN+rVV10 force constants by finite differences in our DFT code, 2 runs (64 atoms): 250 to 459 s each on 16 vCPUs (AMD EPYC, Intel Xeon)."]}